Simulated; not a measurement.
{"formula": "MnCoP", "space_group": "Pnma", "property": "surface energy and work function", "of": {"face": "(2 1 0)", "termination": "P, with Mn at 0.20 Å beneath it as cut"}, "method": {"name": "r²SCAN on a slab", "program": "dft", "known_error": "In our r²SCAN tests on four faces of Fe and Ni, work functions were 0.25 to 1.0 eV too low, and Fe's mean surface energy matched measurement; other magnets' are untested."}, "notes": ["The slab was started in the crystal's magnetic order, and no other was tried at the face.", "The surface stress is rough: in our test on one face of a metal, it went from 0.8 to 1.9 N/m with the mesh and the thickness.", "The moments are sizes, for each element's outermost atoms, however deep those lie. Each is within a sphere whose radius is about 0.4 of its atom's shortest bond, so a change in that bond at the face changes the value by that alone.", "The cut breaks 19.9 Mn–Co (2.66 to 2.76 Å), 13.3 Co–P (2.21 to 2.24 Å), 13.3 Mn–P (2.47 to 2.51 Å), 3.3 Co–Co (2.56 Å) and 3.3 Mn–Mn (2.84 Å) bonds per nm², for the two new faces together.", "The slab is bare and stoichiometric. A learned potential (PET-OMat) chose its cut and starting positions, from which r²SCAN relaxed it. A reconstruction may have been missed, and no other thickness was tried.", "The remaining notes are on the crystal's structure and ground state.", "r²SCAN can give a metal moments that are too large, or that the real one lacks, and can choose the wrong order.", "r²SCAN's large moments on Mn made several metals' volumes over 5% too large in our tests."], "structure": {"cell": {"a": 5.926, "b": 3.45, "c": 6.631}, "sites": [["Mn", "4c", 0.0263, 0.25, 0.1683], ["Co", "4c", 0.1413, 0.25, 0.5659], ["P", "4c", 0.269, 0.25, 0.8748]], "relaxed_in": "r²SCAN", "starting_structure": "a measured one from the Crystallography Open Database", "slab": {"atoms": 60, "thickness_A": 11.2, "surface_cell": {"a": 6.63, "b": 9.1, "gamma": 90.0}}}, "values": {"surface_energy_J_per_m2": 1.63, "work_function_eV": 4.52, "tensile_surface_stress_averaged_over_directions_N_per_m": 1.5, "outer_atoms_move_out_from_slab_middle_A": {"P": 0.07}, "moment_within_spheres_of_topmost_atoms_μB": {"Mn": 3.49}, "their_moment_within_spheres_in_the_crystal_μB": {"Mn": 3.14}}, "ground_state": {"method": "r²SCAN", "program": "dft", "energy_above_hull_meV_per_atom": 0, "magnetic_order": "ferromagnetic"}, "run_times": {"this_property": ["The learned potential PET-OMat, first guess at the structure, which DFT may not use (12 atoms): 8 s on 4 vCPUs (Intel Xeon).", "The learned potential PET-OMat, screening and relaxations of candidate slabs, 3 runs (at most 96 atoms): from 63 s (1 face) to 2.7 min (13 faces) on 16 vCPUs, summing to 4.9 min.", "r²SCAN relaxation in a fixed cell, 3 runs (spin-polarised, cell with vacuum): from 55 s (24 atoms, 77 k-points, 4 steps) to 3.3 min (60 atoms, 24 k-points, 5 steps) on 16 vCPUs (AMD EPYC), summing to 5.2 min.", "r²SCAN single point, 6 runs (spin-polarised): from 37 s (12 atoms, 1,584 k-points) to 5.0 min (24 atoms, 160 k-points, cell with vacuum) on 16 vCPUs (AMD EPYC), summing to 10 min.", "Together these used 5.5 vCPU-hours.", "These runs were for 3 cuts of its faces together."]}}